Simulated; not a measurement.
{"formula": "GaHfSe", "space_group": "P4/nmm", "property": "Bader charges", "method": {"name": "r²SCAN, with Bader's analysis of the density", "program": "our DFT code", "known_error": "In our tests on over 100 crystals, our DFT code's and VASP's mean charges of an element differed by 0.01 e in the median, and by about 0.3 e at most, in perchlorates, where our DFT code's match a calculation with all the electrons."}, "notes": ["A Bader charge is not an oxidation state: in a salt it's usually smaller, and in an alloy it also counts how the atoms share the space.", "Our own script averages the atoms' charges, and gives any maximum of the density on a bond between two like atoms of a non-metal or metalloid to those atoms.", "Electrons between the atoms, as in an electride, count as an atom's unless the density has a maximum there.", "The values leave out spin–orbit coupling."], "values": {"mean_charges_e": {"Ga": -0.56, "Hf": 1.71, "Se": -1.15}, "mean_basin_volumes_Å3": {"Ga": 18.9, "Hf": 14.2, "Se": 23.5}}, "structure": {"origin_choice": 2, "cell": {"a": 3.654, "c": 8.475}, "sites": [["Ga", "2a", 0.75, 0.25, 0], ["Hf", "2c", 0.25, 0.25, 0.2701], ["Se", "2c", 0.25, 0.25, 0.6183]], "relaxed_in": "r²SCAN", "starting_structure": "a calculated one from the Alexandria database"}, "ground_state": {"method": "r²SCAN", "program": "our DFT code", "energy_above_hull_meV_per_atom": 66, "magnetic_order": "none"}, "run_times": {"this_property": ["Our DFT code, r²SCAN single point with Bader charges (6 atoms, 768 k-points): 25 s on 4 vCPUs (AMD EPYC)."]}}